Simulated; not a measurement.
{"formula": "Rb3OsH7", "space_group": "Fmm2", "property": "relaxed structure and formation energy", "method": {"name": "r²SCAN", "program": "dft", "known_error": "On compounds other than oxides and halides in our tests, it missed measured formation enthalpies by 0.06 eV per atom and volumes by 1.6% on average. Its competing phases and elements may have used any of our builds. Put on one zero, their energies agreed within 0.13 meV per atom in nine of ten, but about one magnetic run in fifty ended in another state."}, "notes": ["A learned potential took the relaxation's first steps, and DFT finished it. No distortion of lower symmetry was looked for, except any that an order of spins or orbitals brings, so the crystal may be unstable against one.", "The values with spin–orbit coupling rest on a further run, with no atom moved. All the others leave it out.", "The hull is built from a list of measured and predicted phases of these elements, in the same method. Most of those were relaxed by a learned potential and then loosely by DFT, which in a few left the potential's cell as it was.", "In our tests the cohesive energies of 22 transition metals missed by 0.4 eV per atom on average, and a compound carries its elements' errors in proportion.", "The formation energy leaves out zero-point energy, which matters with so much hydrogen.", "A label such as Rb1 counts that element's sites, in the structure's order.", "The formation energy is relative to bcc Rb, hcp Os and H₂ molecules.", "The gap in r²SCAN is typically 20 to 30% too narrow, by our tests.", "With spin–orbit coupling a gap in r²SCAN is usually too narrow, so it needn't be nearer the real one than the gap without."], "structure": {"cell": {"a": 8.652, "b": 9.255, "c": 8.478}, "sites": [["Rb", "4a", 0, 0, 0], ["Rb", "8b", 0.25, 0.25, 0.2369], ["Os", "4a", 0, 0, 0.4822], ["H", "4a", 0, 0, 0.6812], ["H", "8c", 0, 0.1871, 0.4825], ["H", "8d", 0.1102, 0, 0.3218], ["H", "8d", 0.1859, 0, 0.5387]], "relaxed_in": "r²SCAN", "before_relaxation": {"source": "a calculated one from the Alexandria database", "space_group": "Fmm2", "cell": {"a": 8.628, "b": 9.241, "c": 8.469}, "sites": [["Rb", "4a", 0, 0, 0], ["Rb", "8b", 0.25, 0.25, 0.2383], ["Os", "4a", 0, 0, 0.4837], ["H", "4a", 0, 0, 0.6841], ["H", "8c", 0, 0.1885, 0.4842], ["H", "8d", 0.1112, 0, 0.3218], ["H", "8d", 0.1877, 0, 0.5405]]}}, "values": {"formation_energy_eV_per_atom": -0.328, "energy_above_hull_meV_per_atom": 0, "cohesive_energy_eV_per_atom": 2.76, "band_gap_eV": 3.03, "gap_is_direct": false, "least_direct_gap_eV": 3.08, "density_g_per_cm3": 4.44, "volume_Å3_per_atom": 15.43, "magnetic_order": "none", "formation_energy_with_spin_orbit_eV_per_atom": -0.326, "band_gap_with_spin_orbit_eV": 2.91, "least_direct_gap_with_spin_orbit_eV": 2.93, "dimensions_of_bonding": 3, "is_polar": true, "nearest_neighbours_Å": {"Os–H": 1.66, "Rb–H": 2.7}, "neighbours": {"Rb1": "7 H at 2.70 to 2.90 Å", "Rb2": "10 H at 2.71 to 3.20 Å", "Os": "7 H at 1.66 to 1.73 Å [OsH₇ pentagonal bipyramid]", "H1": "1 Os at 1.69 Å and 5 Rb (1 at 2.70 and 4 at 3.20 Å)", "H2": "1 Os at 1.73 Å and 5 Rb (1 at 2.90, 2 at 3.06 and 2 at 3.11 Å)", "H3 and H4": "1 Os at 1.66 to 1.68 Å and 3 Rb at 2.71 to 2.91 Å"}, "shortest_distances_of_other_pairs_Å": {"Rb–Rb": 3.75, "Rb–Os": 3.79}, "lowest_mixture_of_other_formulas": [{"formula": "Rb4OsH6", "space_group": "R-3c", "share_of_atoms": 0.75, "formation_energy_eV_per_atom": -0.207, "structure_is_by_analogy": true}, {"formula": "H2", "share_of_atoms": 0.227}, {"formula": "Os", "share_of_atoms": 0.023}], "energy_above_that_mixture_meV_per_atom": -173}, "notes_on_the_results": {"notes": ["Another structure of this formula, one built by analogy with a form of Na₃OsH₇, in space group P4_2/mnm, lies 4 meV per atom below the crystal, which counts as a tie, and its volume is about 12% larger.", "The relaxed crystal is itself among the listed phases, one from Alexandria.", "No moments survive from a start with parallel spins.", "The band gap is indirect, from the zone-boundary point k = (0, 0, 1) to the zone-boundary point k = (0, 1, 0). The least direct gap lies at the zone-boundary point k = (0, 1, 0). Here k is in the reciprocal axes of the conventional cell."]}, "run_times": {"relaxation_and_ground_state": ["The learned potential PET-MAD, first guess at the structure, which DFT may not use (11 atoms): 10 s on 4 vCPUs (AMD EPYC).", "r²SCAN single point, 3 runs (11 atoms): from 8 s (45 k-points) to 21 s (4×4×4 k-mesh, spin-polarised) on 4 vCPUs (Intel Xeon), summing to 44 s.", "r²SCAN relaxation (11 atoms, 4×4×4 k-mesh, 5 steps): 17 s on 4 vCPUs (Intel Xeon).", "r²SCAN single point with band energies, 2 runs (11 atoms, 4×4×4 k-mesh): 16 s (bands at 87 k-points) and 19 s (bands at 37 k-points) on 4 vCPUs (Intel Xeon).", "r²SCAN+SOC single point with band energies (11 atoms, 45 k-points, bands at 8 k-points): 19 s on 4 vCPUs (Intel Xeon).", "r²SCAN+SOC single point with band energies (11 atoms, 45 k-points, with a search for the band edges over many further k-points): 17 s on 16 vCPUs (Intel Xeon).", "Together these used 13 vCPU-minutes."]}}